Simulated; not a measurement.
{"formula": "Ba3GeO5", "space_group": "I4/mcm", "property": "surface energy and band edges", "of": {"face": "(1 0 0)", "termination": "Ba, with 2 O at 0.34 Å beneath it as cut"}, "method": {"name": "r²SCAN on a slab, with HSE06 for the band edges that are marked so", "program": "dft", "known_error": "In our tests on ten faces, ionisation energies were on average 0.4 eV off in HSE06 and 0.8 in r²SCAN, and up to 1.1 and 1.7 too low (MgO), and seven faces' affinities 0.3 and 0.4 eV off on average, and up to 0.9 and 1.2; the surface energy is untested."}, "notes": ["The cut breaks 23.5 Ba–O (2.64 to 3.05 Å) bonds per nm², for the two new faces together.", "The slab is bare and stoichiometric. A learned potential (PET-OMat) chose its cut and starting positions, from which r²SCAN relaxed it, with its middle held. A reconstruction may have been missed.", "The remaining notes are on the crystal's structure and ground state.", "The gap in r²SCAN is typically 20 to 30% too narrow, by our tests."], "caution": "Some of these results are doubtful; see the notes after them.", "structure": {"cell": {"a": 7.319, "c": 11.636}, "sites": [["Ba", "4a", 0, 0, 0.25], ["Ba", "8h", 0.1818, 0.6818, 0], ["Ge", "4b", 0, 0.5, 0.25], ["O", "4c", 0, 0, 0], ["O", "16l", 0.1348, 0.6348, 0.3424]], "relaxed_in": "r²SCAN", "starting_structure": "a calculated one from the Materials Project", "slab": {"atoms": 90, "thickness_A": 18.3, "surface_cell": {"a": 7.32, "b": 11.64, "gamma": 90.0}}}, "values": {"surface_energy_J_per_m2": 0.8, "ionisation_energy_eV": 3.43, "electron_affinity_eV": -0.21, "ionisation_energy_hse06_eV": 4.1, "electron_affinity_hse06_eV": -0.45, "tensile_surface_stress_averaged_over_directions_N_per_m": 0.4, "outer_atoms_move_out_from_slab_middle_A": {"Ba": -0.18}}, "ground_state": {"method": "r²SCAN", "program": "dft", "energy_above_hull_meV_per_atom": 0, "magnetic_order": "none"}, "notes_on_the_results": {"notes": ["The slab's lowest empty level lies 0.8 eV below the crystal's conduction band. It isn't counted as a state of the face, since it is bound by under 0.7 eV, if at all, and so probably spreads into the vacuum.", "The surface stress isn't converged with thickness: a thinner slab gives 0.8 N/m.", "Another cut of this face gives 0.77 J/m²."]}, "run_times": {"this_property": ["The learned potential PET-OMat, first guess at the structure, which DFT may not use (18 atoms): 12 s on 4 vCPUs (AMD EPYC).", "The learned potential PET-OMat, screening and relaxations of candidate slabs, 3 runs (at most 128 atoms): from 4.1 min (1 face) to 11 min (12 faces) on 16 vCPUs (AMD EPYC), summing to 20 min.", "r²SCAN relaxation in a fixed cell, 2 runs (54 atoms, 6 k-points, cell with vacuum): 79 s (7 steps) and 80 s (5 steps) on 4 vCPUs.", "r²SCAN relaxation in a fixed cell, 6 runs (6 k-points, cell with vacuum): from 20 s (54 atoms, 6 steps) to 1.9 min (108 atoms, 9 steps) on 16 vCPUs (AMD EPYC), summing to 6.7 min.", "r²SCAN single point, 10 runs: from 7 s (36 atoms, 24 k-points) to 54 s (108 atoms, 6 k-points, cell with vacuum) on 16 vCPUs (AMD EPYC), summing to 4.7 min.", "r²SCAN single point, 5 runs: from 15 s (18 atoms, 42 k-points) to 47 s (54 atoms, 6 k-points, cell with vacuum) on 4 vCPUs, summing to 2.6 min.", "r²SCAN single point with band energies, 4 runs (6 k-points, cell with vacuum): from 87 s (90 atoms, bands at 14 k-points) to 2.3 min (108 atoms, bands at 17 k-points) on 16 vCPUs (AMD EPYC), summing to 7.2 min.", "r²SCAN single point with band energies, 2 runs (18 atoms, bands at 1 k-point): 6 s (16 k-points) and 7 s (3×3×3 k-mesh) on 4 vCPUs (AMD EPYC).", "HSE06 single point with band energies (18 atoms, 16 k-points, bands at 1 k-point): 14 s on 16 vCPUs (Intel Xeon).", "HSE06 single point, 3 runs (54 atoms, 4 k-points, cell with vacuum): 27 to 43 min each on 16 vCPUs (AMD EPYC), summing to 1.8 h.", "HSE06 single point (72 atoms, 2 k-points, cell with vacuum): 13 min on 32 vCPUs (AMD EPYC).", "Together these used 46 vCPU-hours.", "These runs were for 4 cuts of its faces together."]}}